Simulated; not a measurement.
{"formula": "K3MnCrO8", "space_group": "R3m", "property": "surface energy and band edges", "of": {"face": "(1 0 -1 1)", "terminations": ["half a plane of K, with K at 0.94 Å and 3 O at 1.30 Å beneath it as cut", "half a plane of K, with K at 1.03 Å and O at 1.27 Å beneath it as cut"]}, "method": {"name": "r²SCAN on a slab", "program": "dft"}, "notes": ["The cut leaves half of one plane on each side, and a face that ends in a whole plane can have very different values.", "The cut breaks 28.8 K–O (2.68 to 3.33 Å) bonds per nm², for the two new faces together.", "The slab's two sides differ, so its energy and stress are their means, and any pair of numbers is in the order of the terminations.", "The slab is bare and stoichiometric. A learned potential (PET-OMat) chose its cut."], "caution": "Some of these results are doubtful; see the notes after them.", "structure": {"cell": {"a": 5.755, "c": 21.16}, "sites": [["K", "3a", 0, 0, 0], ["K", "3a", 0, 0, 0.1935], ["K", "3a", 0, 0, 0.4054], ["Mn", "3a", 0, 0, 0.6066], ["Cr", "3a", 0, 0, 0.7921], ["O", "3a", 0, 0, 0.5316], ["O", "3a", 0, 0, 0.8696], ["O", "9b", 0.1547, 0.8453, 0.7653], ["O", "9b", 0.1821, 0.8179, 0.2984]], "relaxed_in": "r²SCAN", "starting_structure": "a calculated one from the Materials Project", "slab": {"atoms": 130, "thickness_A": 24.3, "surface_cell": {"a": 7.8, "b": 11.27, "gamma": 108.4}}}, "values": {"mean_surface_energy_J_per_m2": null, "ionisation_energy_eV": null, "electron_affinity_eV": null}, "ground_state": {"method": "r²SCAN", "program": "dft", "energy_above_hull_meV_per_atom": 8, "magnetic_order": "none"}, "notes_on_the_results": {"notes": ["As cut, the slab has an electric field inside, from a polar cut or from charge that passes between its sides, and it wasn't relaxed. Another termination of this face needn't have one. Such a field tilts a slab's levels, and makes its energy depend on its thickness. So its figures are unreliable, and none is given as a value.", "The remaining notes are on the crystal's structure and ground state.", "At its size, the gap in r²SCAN is typically 20 to 40% too narrow, by our tests, and can be under half the real one."], "on_the_method": {"known_error": "None applies, since it gives no value."}}, "run_times": {"this_property": ["The learned potential PET-OMat, first guess at the structure, which DFT may not use (13 atoms): 10 s on 4 vCPUs (AMD EPYC).", "The learned potential PET-OMat, screening and relaxations of candidate slabs, 6 runs (at most 128 atoms): from 2.4 min (1 face) to 5.9 min (12 faces) on 16 vCPUs (Intel Xeon), summing to 23 min.", "r²SCAN single point, 9 runs: from 11 s (13 atoms, 4×4×4 k-mesh) to 48 s (39 atoms, 16 k-points, cell with vacuum) on 4 vCPUs (Intel Xeon), summing to 4.1 min.", "r²SCAN single point, 23 runs: from 15 s (52 atoms, 6 k-points, cell with vacuum) to 10 min (130 atoms, 35 k-points, cell with vacuum) on 16 vCPUs, summing to 45 min.", "r²SCAN relaxation in a fixed cell, 2 runs (cell with vacuum): 47 s (52 atoms, 6 k-points, 7 steps) and 52 s (78 atoms, 9 k-points, 6 steps) on 16 vCPUs (Intel Xeon).", "r²SCAN single point with band energies (78 atoms, 12 k-points, bands at 17 k-points, cell with vacuum): 98 s on 16 vCPUs (Intel Xeon).", "r²SCAN single point with band energies, 2 runs (13 atoms, bands at 1 k-point): 9 s (49 k-points) and 13 s (108 k-points) on 4 vCPUs (Intel Xeon).", "HSE06 single point with band energies (13 atoms, 108 k-points, bands at 2 k-points): 49 s on 16 vCPUs (Intel Xeon).", "HSE06 single point (52 atoms, 6 k-points, cell with vacuum): 97 s on 16 vCPUs (Intel Xeon).", "Together these used 20 vCPU-hours.", "These runs were for 10 cuts of its faces together."]}}